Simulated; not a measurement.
{"subject": "Segregation of S in place of Si to the coincidence interface of Si-terminated NiSi2(111) with Ta-terminated WC-type TaN(0001)", "series": ["Guests in place of Si at the coincidence interface of Si-terminated NiSi2(111) with Ta-terminated WC-type TaN(0001), in which the guest changes", "S in place of Si at the interfaces of NiSi2 (fluorite), in which the other material or the faces that meet changes"], "method": "Plane-wave PAW r²SCAN, at a cutoff of 510 eV, with no spin–orbit coupling, zero-point energy or entropy. The periodic cell has 189 sites and one guest for every 0.88 nm² of the interface, 10.1 Å from its images. Its size is fixed, and its second interface, whose atoms are held, is 16.1 Å away across the NiSi2. The learned potential PET-MAD proposed forms at the interface from 48 starts. r²SCAN relaxed 6 of those forms, mostly the likeliest to be lowest. The perfect crystal, in a cell of 96 sites, was searched likewise. Throughout, the perfect crystal included, the guest replaces one Si atom. It may prefer another sort of site, which isn't compared here. A guest beside a vacancy wasn't tried, and a large one may lie lower there. Nor was it tried on the sites of the TaN or inside that, where it may lie lower. Relaxations ran to 0.015 eV/Å, looser than the program's default, on 4 k-points with a Gaussian smearing of 0.25 eV. Each energy is a single point on 24 k-points, at a smearing of 0.15 eV, with a search for lower electronic states, extrapolated to no smearing. In those the program solves a few k-points and interpolates to the rest, which isn't its default, and the search's trials take a coarser mesh. The other cells' meshes are about as dense. The other methods are such single points on r²SCAN's lowest structures, scaled to their own volume of NiSi2: PBEsol (480 eV, lengths × 1.0007) and RPBE (480 eV, lengths × 1.0174). Neighbours are an element's atoms up to 1.25 times as far as its nearest. A segregation energy is a form's energy less that of the guest's lowest form in the perfect crystal, so a negative one means that the interface binds it. Whether the guest would dissolve or precipitate isn't tested.", "known_errors": "In our tests on 6 cases at interfaces, twice the area moved the lowest segregation energy by 0.04 eV on average (8% of the mean size, and at most 0.11 eV), and the change in the work of separation by 0.07 eV on average (8% of the mean size, and at most 0.18 eV). Harder searches on other potentials found a form over 0.05 eV lower, in the bulk or at the interface, in none of 20 random cases, and on the faces in 4 of 20. None of those tests had a compound wire or SiO2. ", "lab_check": "Too few measurements could be compared to pass or fail our segregation energies at interfaces. Against the only one, a loosely measured enthalpy at Al's interface with Al₂O₃, r²SCAN bound the guest too weakly, by 57% of the measured size.", "clean_interface": {"method": "r²SCAN", "surface_cells_of_wire_and_partner": [7, 12], "angle_between_their_shortest_lattice_vectors_deg": 10.9, "wire_strain_percent": 0, "partner_principal_strains_percent": [-1.0, -1.0], "wire_thickness_A": 16.1, "partner_thickness_A": 10.9, "wire_atoms_in_a_full_layer": 21, "wire_atoms_added_at_the_interface": 0, "wires_outer_layers": [{"atoms": 21, "spacing_from_the_partners_first_layer_A": 2.84}], "pairs_across_the_interface": {"Ni-N": {"shortest_A": 4.12}, "Ni-Ta": {"shortest_A": 3.01, "within_3.53_A": {"pairs_per_nm2": 13.7, "mean_A": 3.1}}, "Si-N": {"shortest_A": 3.57}, "Si-Ta": {"shortest_A": 2.47, "within_3.37_A": {"pairs_per_nm2": 30.7, "mean_A": 2.84}}}, "a_layer_of_the_wire": "It has 3 planes, over which its values are means. The outermost plane is 2.12 Å from the partner's first layer.", "work_of_separation_J_m2": 3.55, "work_of_adhesion_against_a_perfect_face_J_m2": 3.55, "work_of_parting_one_layer_within_the_wire_J_m2": 2.13, "found_by": "learned potentials' searches over translations and the number of the wire's formula units, with the lowest forms relaxed in r²SCAN. The orientation and termination were chosen, and the interface was kept sharp."}, "in_the_perfect_crystal": [{"form": "in place of Si", "r²SCAN": {"site_without_the_guest": {"neighbours": "4 Ni at a mean 2.33 Å and 6 Si at a mean 2.69 Å", "Voronoi_volume_A3": 14.0}, "guest_to_neighbours_A": {"Ni": [2.35, 2.35, 2.36, 2.36], "Si": [2.76, 2.77, 2.77, 2.77, 2.77, 2.78]}, "guest_Voronoi_volume_A3": 14.9, "largest_move_of_the_host_A": 0.08, "guest_Bader_charge_e": -0.58}}], "at_the_interface": [{"form": "in place of Si, 0.6 Å from the plane", "such_places_per_nm2": 3.41, "r²SCAN": {"site_without_the_guest": {"neighbours": "3 Ni at a mean 2.37 Å, 2 Ta at a mean 2.65 Å and 3 Si at a mean 2.56 Å", "Voronoi_volume_A3": 14.6}, "guest_off_that_site_A": 0.72, "guest_to_neighbours_A": {"Ni": [2.22, 2.34], "Ta": [2.33, 2.43, 2.52], "Si": [2.57, 2.89, 3.14, 3.19]}, "guest_Voronoi_volume_A3": 14.4, "largest_move_of_the_host_A": 0.26, "guest_Bader_charge_e": -1.07, "segregation_energy_eV": -1.37}}, {"form": "in place of Si, 0.6 Å from the plane", "such_places_per_nm2": 3.41, "r²SCAN": {"site_without_the_guest": {"neighbours": "3 Ni at a mean 2.32 Å, 2 Ta at a mean 2.60 Å and 3 Si at a mean 2.69 Å", "Voronoi_volume_A3": 14.4}, "guest_off_that_site_A": 0.65, "guest_to_neighbours_A": {"Ni": [2.16], "Ta": [2.35, 2.36, 2.6], "Si": [2.8, 2.98, 3.16, 3.39, 3.48]}, "guest_Voronoi_volume_A3": 15.1, "largest_move_of_the_host_A": 0.12, "guest_Bader_charge_e": -1.05, "segregation_energy_eV": -1.31}}, {"form": "in place of Si, 1.1 Å from the plane (the roomiest site)", "such_places_per_nm2": 1.14, "r²SCAN": {"site_without_the_guest": {"neighbours": "3 Ni at a mean 2.32 Å, 3 Ta at a mean 2.70 Å and 3 Si at a mean 2.75 Å", "Voronoi_volume_A3": 15.0}, "guest_off_that_site_A": 0.34, "guest_to_neighbours_A": {"Ni": [2.41, 2.41, 2.41], "Ta": [2.47, 2.47, 2.48], "Si": [3.05, 3.05, 3.05, 3.46, 3.46, 3.47, 3.67, 3.68, 3.68], "N": [3.23]}, "guest_Voronoi_volume_A3": 14.9, "largest_move_of_the_host_A": 0.1, "guest_Bader_charge_e": -1.03, "segregation_energy_eV": -0.96}}, {"form": "in place of Si, 1.0 Å from the plane", "such_places_per_nm2": 1.14, "r²SCAN": {"site_without_the_guest": {"neighbours": "3 Ni at a mean 2.36 Å, 3 Si at a mean 2.50 Å and 3 Ta at a mean 2.73 Å", "Voronoi_volume_A3": 14.2}, "guest_off_that_site_A": 0.66, "guest_to_neighbours_A": {"Ni": [2.22, 2.31], "Si": [2.35, 2.78], "Ta": [2.43, 2.8, 3.02]}, "guest_Voronoi_volume_A3": 16.1, "largest_move_of_the_host_A": 0.76, "guest_Bader_charge_e": -1.0, "segregation_energy_eV": -0.56}}, {"form": "in place of Si, 2.6 Å from the plane", "such_places_per_nm2": 3.41, "r²SCAN": {"site_without_the_guest": {"neighbours": "4 Ni at a mean 2.35 Å and 6 Si at a mean 2.70 Å", "Voronoi_volume_A3": 14.0}, "guest_to_neighbours_A": {"Ni": [2.28, 2.35, 2.42, 2.42], "Si": [2.68, 2.72, 2.72, 2.9, 2.97, 3.15]}, "guest_Voronoi_volume_A3": 15.4, "largest_move_of_the_host_A": 0.47, "guest_Bader_charge_e": -0.61, "segregation_energy_eV": -0.34}}, {"form": "in place of Si, 2.7 Å from the plane (the tightest site)", "such_places_per_nm2": 3.41, "r²SCAN": {"site_without_the_guest": {"neighbours": "4 Ni at a mean 2.32 Å and 6 Si at a mean 2.66 Å", "Voronoi_volume_A3": 13.6}, "guest_off_that_site_A": 0.39, "guest_to_neighbours_A": {"Ni": [2.18, 2.23, 2.3], "Si": [2.37, 2.66, 2.69, 2.73]}, "guest_Voronoi_volume_A3": 14.3, "largest_move_of_the_host_A": 0.6, "guest_Bader_charge_e": -0.8, "segregation_energy_eV": 0.0}}], "lowest_form": {"segregation_energy_eV": {"r²SCAN": -1.37, "PBEsol": -1.25, "RPBE": -1.21}, "agreement": "The methods agree on the sign. In r²SCAN, PBEsol and RPBE the interface binds the guest. They span 0.16 eV, or 12% of the largest."}, "cohesion": {"method": "The cell is parted between its two materials by 13 Å of vacuum, with a dipole correction, and relaxed. The change in the work of separation is the guest's energy on the faces less that in its lowest form at the interface (Rice and Wang's measure), so a positive one strengthens it and a negative one embrittles it. This is ideal brittle parting, with no plasticity, and it matters only as far as the guest gathers there. r²SCAN relaxed 3 of the potential's forms on the faces. The two materials stay joined at the cell's second interface.", "lab_check": "This sort missed its lab check, of the sign of a guest's effect on adhesion. With the guest in the lowest form that counted on either face, r²SCAN (in some cases r²SCAN+rVV10) had the right sign in 12 of 13 cases where it lowers a measured adhesion, and in 6 of 11 where it raises one (3 of 11 before we found values on oxides' faces unsound, and stopped counting them). With the guest kept on the wire's face those were 9 of 13 and 9 of 11. Most of the measurements are loose, and a bare face can be far more reactive than a real one.", "doubts": ["Some of these results are doubtful; see the notes after them."], "with_the_guest_on_the_face_of_the_wire": {"form": "1.4 Å beyond the outermost plane of the face of NiSi2, with one Si site left empty 3.0 Å away", "r²SCAN": {"site_without_the_guest": {"neighbours": "3 Ni at a mean 2.31 Å and 3 Si at a mean 2.62 Å"}, "guest_off_that_site_A": 2.97, "guest_to_neighbours_A": {"Si": [2.29, 2.29], "Ni": [2.3]}, "largest_move_of_the_host_A": 0.17, "guest_Bader_charge_e": -1.03, "change_in_work_function_eV": 0.28, "segregation_energy_eV": -2.08}, "change_in_work_of_separation_eV_per_guest": {"r²SCAN": -0.71, "PBEsol": -0.37, "RPBE": -0.67}, "at_this_coverage": {"r²SCAN": {"J_m2": -0.13, "percent_of_the_clean_work": -3.6}}, "agreement": "The methods agree on the sign. In r²SCAN, PBEsol and RPBE it lowers the work of this parting, which isn't the easiest. They span 0.34 eV, or 48% of the largest."}, "with_the_guest_on_the_face_of_the_other_material": {"form": "1.8 Å beyond the outermost plane of the face of TaN, with one Si site left empty on the other face", "r²SCAN": {"site_without_the_guest": {"neighbours": "3 Ni at a mean 2.31 Å and 3 Si at a mean 2.62 Å"}, "guest_to_neighbours_A": {"Ta": [2.46, 2.46, 2.47], "N": [3.2]}, "largest_move_of_the_host_A": 0.1, "guest_Bader_charge_e": -1.04, "change_in_work_function_eV": -0.01, "segregation_energy_eV": -4.73}, "change_in_work_of_separation_eV_per_guest": {"r²SCAN": -3.35, "PBEsol": -2.91, "RPBE": -3.19}, "at_this_coverage": {"r²SCAN": {"J_m2": -0.61, "percent_of_the_clean_work": -17.2}}, "agreement": "The methods agree on the sign. In r²SCAN, PBEsol and RPBE it lowers the work of separation of the interface. They span 0.44 eV, or 13% of the largest."}, "notes_on_the_results": {"doubts": ["In r²SCAN, on the faces, the cell without the guest is magnetic, which may be an artefact.", "The clean NiSi2 parts more easily within itself, so this isn't where the joint would break, and its own atoms may also gain by staying on the other face."]}}, "structure": {"about": "The lowest form at the interface, relaxed in r²SCAN, in Å, from the guest outwards. The interface is normal to z.", "cell": [[9.52, 3.298, 0.0], [-7.616, 6.596, 0.0], [0.0, 0.0, 26.968]], "atoms": "S 0.00 0.00 0.00; Ni -0.63 -1.63 -1.36; Ta -1.13 1.06 1.74; Ni 1.29 1.69 -0.97; Ta -0.12 -1.79 1.64; Ta 1.77 0.46 1.73; Si 1.21 -0.51 -2.20; Si -0.83 2.73 -0.49; Si 1.20 -2.86 -0.50; N 0.20 -0.10 3.16; Si 3.14 0.40 -0.43; Si -2.66 -0.53 -1.92; Ni -2.81 1.63 -1.15; Ta -2.99 -1.16 1.70; Si -2.49 -2.63 -0.41; Ni 2.95 -1.67 -1.45; Ta 0.87 3.16 1.76; Si 1.09 1.71 -3.37; Ta 2.80 -2.24 1.60; Si -0.73 -1.61 -3.61; N -2.64 0.47 3.20; N -0.73 2.66 3.21; N -1.69 -2.29 3.14; N 1.19 -2.84 3.08; Si 1.24 4.17 -0.46; N 2.15 2.10 3.19; Si -0.82 -3.81 -2.04; N 3.10 -0.61 3.14; Ta -3.86 1.61 1.72; Si 3.08 2.72 -1.92; Si -2.58 1.66 -3.44; Ni 1.15 -0.50 -4.46; Ta -1.95 3.84 1.76; Ta -1.98 -3.98 1.72; Si -4.73 0.61 -0.43; Ta -1.05 1.01 4.61; Ta -0.09 -1.74 4.58; Ni -4.54 -1.66 -0.95; Ta 1.82 0.46 4.60; Ta 4.72 -0.05 1.69; Si 3.04 -1.67 -3.68; Ni -2.68 -0.58 -4.32; Si -0.78 0.57 -5.11; Ni -0.74 2.74 -4.37; Si 4.94 -0.54 -1.93; Si 4.58 -2.77 -0.47; Ta -2.94 -1.18 4.61; Ta 0.87 3.22 4.61; Si -4.59 2.72 -2.13; N -3.58 3.26 3.16; N -4.53 -1.72 3.17; Ta 2.77 -2.27 4.57; Ni -0.80 -3.85 -4.34; Si -4.53 -1.65 -3.38; Si 1.14 -2.76 -5.10; Ni 3.10 2.70 -4.28; Si 3.07 0.56 -5.13; N 0.23 -0.09 6.04; Ta -5.80 -0.68 1.68; Ta -3.90 1.58 4.60; Ta -1.99 3.78 4.61; Ta -1.98 -3.92 4.60; N -5.47 1.00 3.12; Si -2.67 -2.77 -5.11; Si 1.16 3.82 -5.08; Ta 4.67 -0.07 4.61; Ni 4.96 -0.52 -4.29; N -2.64 0.47 6.05; N -0.72 2.67 6.03; N -1.67 -2.27 6.05; N 2.15 2.11 6.05; N 1.18 -2.83 6.04; N 3.09 -0.63 6.05; Si 1.14 -0.55 -6.72; Si -4.53 0.53 -5.11; N 5.95 -1.15 3.20; Ni -6.50 1.68 -1.46; Ni -4.52 2.73 -4.43; Ni 6.77 -1.55 -0.99; Si -2.66 -0.60 -6.64; Ta -6.72 2.05 1.58; Si -0.74 2.73 -6.66; Ta -5.80 -0.63 4.60; Ni -0.79 0.52 -7.47; Ta -1.05 1.02 7.46; Si -6.47 1.65 -3.68; Si 5.00 -2.74 -5.10; Ta -0.09 -1.73 7.51; Ta 1.82 0.46 7.49; N -3.59 3.23 6.04; Si -0.76 -3.90 -6.65; N -4.53 -1.72 6.06; Si 3.09 2.71 -6.63; Si 6.83 -1.73 -3.38; Ni 1.15 -2.78 -7.40; Ni 3.06 0.52 -7.47; Ta -2.95 -1.17 7.53; Ta 0.88 3.22 7.46; N -5.49 1.02 6.05; Si 4.97 -0.55 -6.63; Ta 2.76 -2.27 7.51; Ni -2.63 -2.80 -7.46; Ta -6.74 2.12 4.57; Si -0.73 -1.68 -8.23; Ni 1.20 3.79 -7.44; Si 1.14 1.61 -8.25; Si -4.52 2.73 -6.70; N 5.94 -1.16 6.05; Ta -3.91 1.58 7.49; Ta -2.00 3.78 7.46; Ta -1.98 -3.91 7.49; Ni -4.54 0.54 -7.45; Si -2.65 1.66 -8.26; Ta 4.68 -0.07 7.53; N 0.21 -0.09 8.90; Si 3.06 -1.69 -8.22; N -8.31 1.55 3.16; N -0.72 2.68 8.81; N -2.66 0.49 8.92; Ni 5.00 -2.73 -7.46; N -1.68 -2.25 8.96; N 2.13 2.09 8.92; Si -4.54 -1.68 -8.15; N 1.18 -2.82 8.99; N 3.10 -0.63 8.96; Ta -5.80 -0.63 7.53; Si -0.76 0.51 -9.81; N -3.59 3.25 8.90; Si 1.17 -2.80 -9.74; N -4.53 -1.72 9.02; Si 3.05 0.50 -9.79; Ta -6.75 2.13 7.50; Ta -1.07 1.09 10.28; N -8.32 1.58 6.04; Si -2.61 -2.82 -9.78; Ta 1.82 0.41 10.37; Si 1.19 3.78 -9.79; N -5.50 1.01 8.96; Si -6.45 1.63 -8.22; Ta -0.08 -1.66 10.46; Ni -0.70 -1.72 -10.55; Ni 1.13 1.58 -10.61; Ta 0.82 3.17 10.28; Si -4.53 0.53 -9.78; N 5.97 -1.15 8.92; Si 6.92 -1.70 -8.26; Ta -2.95 -1.08 10.50; Ni -2.64 1.65 -10.62; Ta 2.81 -2.31 10.46; Ni 3.04 -1.72 -10.55; Ta -1.92 3.77 10.28; Ta -3.96 1.61 10.37; Ta -1.94 -3.88 10.37; Si 5.00 -2.77 -9.80; Ni -4.53 -1.70 -10.40; Si 1.17 -0.61 -11.41; Ta 4.75 -0.11 10.50; Si -2.65 -0.61 -11.23; Si -0.73 2.69 -11.55; Si 3.10 2.69 -11.22; Ta -5.87 -0.67 10.50; Si -0.72 -3.90 -11.41; N -8.32 1.57 8.90; Si 4.98 -0.59 -11.22; Ni -6.44 1.63 -10.55; Si -4.54 2.70 -11.42; Si -0.77 0.28 12.57; Ta -6.81 2.11 10.46; Ni 6.93 -1.73 -10.62; Si 1.18 -2.82 12.53; Si 3.21 0.61 12.54; Si -0.71 -1.75 -12.89; Si -2.80 -2.78 12.54; Si 1.16 1.57 -13.01; Ni -0.72 2.68 12.91; Si 1.38 3.83 12.57; Ni 1.22 -0.64 13.20; Si -4.48 0.30 12.54; Si 3.06 -1.72 -12.89; Si -2.62 1.60 -13.01; Si -4.53 -1.72 -12.71; Ni -2.64 -0.69 -13.45; Si 4.84 -2.68 12.57; Ni -0.72 -3.88 13.20; Ni 3.15 2.70 -13.45; Ni -4.57 2.66 13.20; Ni 4.94 -0.58 -13.45; Si -6.42 1.60 -12.89; Si 6.91 -1.74 -13.01"}, "run_times": ["relaxations with the learned potential PET-MAD, which propose the guest's sites, 3 runs (96 to 189 atoms): 71 to 412 s each on 16 vCPUs (AMD EPYC).", "r²SCAN relaxation, 14 runs (96 to 189 atoms): 78 to 2,349 s each on 8 vCPUs (AMD EPYC, Intel Xeon).", "r²SCAN single point, with a search for lower electronic states, in the DFT code, 2 runs (96 atoms): 387 to 442 s each on 8 vCPUs (AMD EPYC).", "PBEsol stresses of the perfect crystal, for its lattice, in the DFT code (3 atoms): 6 s on 16 vCPUs (AMD EPYC).", "PBEsol single point, with a search for lower electronic states, in the DFT code, 2 runs (96 atoms): 169 to 231 s each on 8 vCPUs (AMD EPYC).", "RPBE stresses of the perfect crystal, for its lattice, in the DFT code (3 atoms): 6 s on 16 vCPUs (AMD EPYC).", "RPBE single point, with a search for lower electronic states, in the DFT code, 2 runs (96 atoms): 179 to 277 s each on 8 vCPUs (AMD EPYC).", "r²SCAN single point, with a search for lower electronic states, in the DFT code, 7 runs (189 atoms): 1,084 to 4,221 s each on 16 vCPUs (AMD EPYC, Intel Xeon).", "PBEsol single point, with a search for lower electronic states, in the DFT code, 2 runs (189 atoms): 693 to 946 s each on 16 vCPUs (AMD EPYC).", "RPBE single point, with a search for lower electronic states, in the DFT code, 2 runs (189 atoms): 865 to 901 s each on 16 vCPUs (AMD EPYC).", "r²SCAN relaxation, 3 runs (189 atoms): 541 to 730 s each on 16 vCPUs (AMD EPYC, AMD EPYC 9755, Intel Xeon 6975P-C).", "r²SCAN relaxation, 2 runs (189 atoms): 22 to 23 s each on one H100.", "r²SCAN single point, with a search for lower electronic states, in the DFT code (189 atoms): 302 s on one H200.", "r²SCAN single point, with a search for lower electronic states, in the DFT code, 2 runs (189 atoms): 189 to 307 s each on one H100.", "PBEsol single point, with a search for lower electronic states, in the DFT code, 2 runs (189 atoms): 45 to 47 s each on one H100.", "PBEsol single point, with a search for lower electronic states, in the DFT code (189 atoms): 49 s on one H200.", "RPBE single point, with a search for lower electronic states, in the DFT code, 2 runs (189 atoms): 55 to 61 s each on one H100.", "RPBE single point, with a search for lower electronic states, in the DFT code (189 atoms): 52 s on one H200."]}